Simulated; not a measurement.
{"material": "amorphous Al₀.₅Ti₀.₅O₁.₅N₀.₁₇ on 4H-SiC", "family": "amorphous insulators on GaN and silicon carbide", "design": {"channel": "4H-SiC", "host": "Ti", "guest": "Al", "share": 0.5, "nitrogen": 0.1}, "what": "one cell of amorphous Al₀.₅Ti₀.₅O₁.₅N₀.₁₇", "formula": "Al21Ti21N7O63", "method": "Quenched from the melt with the learned potential PET-MAD, which also gave the vibrations, and relaxed with its cell in r²SCAN (our DFT code). The gap with vibrations is from one snapshot, so its difference from the gap at rest is noisy. A gap is at Γ. It passes over one filled level for every 20 anions, and up to as many empty ones that are spread over fewer than ten atoms. The optical permittivity is from r²SCAN in VASP.", "check_against_measurements": {"summary": "Barriers for holes were compared with 18 photoemission values from three groups, mostly of simple oxides on GaN. A change of insulator within one group's values was 0.63 eV off, against 1.03 eV for predicting no change, but among the metal oxides alone it was hardly better than predicting no change. Barriers for electrons failed the same check (1.6 eV off, no better than no change), and oxynitrides, the interface's own dipole and the other properties are unchecked.", "properties": {"barrier for holes": {"bar": "missed, with an error in a change of 0.63 eV, where 0.5 was allowed and predicting no change gives 1.03", "least_change_taken_as_resolved": "0.65 eV"}}, "failed": {"barrier for electrons": "an error in a change of 1.63 eV, against a bar of 0.50 and 1.60 for predicting no change"}}, "known_limit": "Against 12 measured cases on GaN and SiC, ten of this method's conduction edges were within about 0.8 eV, as often high as low. MgO's was about 3 eV too low, and that of an oxide of Al and Ti 1.5 eV too high. So a change in the barrier for electrons between insulators was no better than predicting none.", "caveats": ["By our own rule, a cell is partly crystallised if its cations' strongest Bragg peak is over half a perfect crystal's. Glassy ones have 0.15 to 0.4 of it, and some lie between.", "The hybrid's gaps of these glasses can miss those of real films by about 2 eV either way. Silica's is 9.9 eV against a measured 8.9 (Afanas'ev and Stesmans, 2000), and MgO's barriers on GaN are 2.3 eV for holes and 0.1 for electrons, against a measured 1.2 and 2.8 (Supardan and colleagues, 2019)."], "quench_ps": 14.1, "partly_crystallised": false, "density_g_cm3": 3.047, "optical_permittivity_zz": 3.726, "gap_ev": {"r2scan": 3.284, "hse06": 4.495, "dielectric_dependent_pbe0": 5.442, "dielectric_dependent_pbe0_with_vibrations": 4.978}, "cations": {"Al": {"anions_around": 4.19, "median_bond_angstrom": 1.786}, "Ti": {"anions_around": 5.143, "median_bond_angstrom": 1.938}}, "largest_force_left_ev_angstrom": 0.039, "structure_from_learned_potential": {"lattice_angstrom": [[11.337, 0.0, 0.0], [0.0, 11.337, 0.0], [0.0, 0.0, 11.337]], "sites_fractional": [["Ti", 0.8401, 0.3884, 0.9363], ["Al", 0.8735, 0.0094, 0.9141], ["O", 0.9561, 0.0946, 0.2347], ["Ti", 0.454, 0.5919, 0.5771], ["N", 0.6029, 0.8612, 0.3651], ["O", 0.7179, 0.0837, 0.1929], ["Ti", 0.2799, 0.1565, 0.7798], ["Ti", 0.4229, 0.6201, 0.0277], ["Ti", 0.7266, 0.5577, 0.7174], ["O", 0.5359, 0.0399, 0.4866], ["Al", 0.6737, 0.9463, 0.5017], ["O", 0.1292, 0.8732, 0.1628], ["O", 0.2422, 0.9993, 0.7563], ["O", 0.5371, 0.6777, 0.9388], ["O", 0.3805, 0.2933, 0.8575], ["O", 0.8982, 0.4915, 0.3685], ["O", 0.7848, 0.2982, 0.0508], ["O", 0.6427, 0.4044, 0.2198], ["O", 0.6623, 0.6167, 0.34], ["Ti", 0.1084, 0.5776, 0.0414], ["O", 0.3619, 0.0846, 0.9121], ["O", 0.7358, 0.4733, 0.8548], ["O", 0.144, 0.7025, 0.6734], ["Ti", 0.3249, 0.1612, 0.2916], ["O", 0.7861, 0.0125, 0.4028], ["Ti", 0.0094, 0.1926, 0.71], ["N", 0.8669, 0.8366, 0.2417], ["O", 0.9759, 0.4602, 0.9898], ["O", 0.7453, 0.4866, 0.5504], ["Ti", 0.0831, 0.9281, 0.7561], ["O", 0.8026, 0.5949, 0.1457], ["Al", 0.516, 0.3559, 0.1489], ["Ti", 0.5562, 0.1357, 0.6265], ["Al", 0.4774, 0.1899, 0.9178], ["O", 0.7389, 0.0863, 0.9456], ["O", 0.3464, 0.5536, 0.8726], ["Al", 0.1862, 0.6375, 0.534], ["Ti", 0.7533, 0.5093, 0.272], ["O", 0.0368, 0.9435, 0.3808], ["Al", 0.8121, 0.8169, 0.7216], ["Al", 0.8137, 0.2386, 0.5307], ["Ti", 0.7157, 0.912, 0.2451], ["O", 0.2528, 0.6696, 0.0789], ["O", 0.4055, 0.3147, 0.2526], ["O", 0.2036, 0.135, 0.2026], ["O", 0.813, 0.2576, 0.3799], ["Al", 0.2777, 0.8088, 0.1617], ["O", 0.4804, 0.6479, 0.1714], ["N", 0.658, 0.2516, 0.5815], ["Ti", 0.3316, 0.9117, 0.8931], ["Al", 0.2571, 0.6418, 0.7776], ["O", 0.2429, 0.4882, 0.3749], ["O", 0.4919, 0.7298, 0.6418], ["O", 0.4466, 0.0642, 0.254], ["Al", 0.2724, 0.1408, 0.5348], ["Al", 0.6505, 0.0107, 0.8208], ["O", 0.9391, 0.9335, 0.033], ["Al", 0.0208, 0.6577, 0.7557], ["Ti", 0.8369, 0.7484, 0.1098], ["N", 0.0725, 0.9292, 0.5939], ["Al", 0.8185, 0.1309, 0.3032], ["O", 0.4798, 0.4296, 0.4787], ["O", 0.0713, 0.3231, 0.2922], ["O", 0.0673, 0.5375, 0.5042], ["N", 0.6968, 0.7093, 0.7498], ["O", 0.3025, 0.5714, 0.6283], ["O", 0.7779, 0.9196, 0.8296], ["O", 0.1528, 0.2529, 0.8214], ["Ti", 0.5283, 0.7091, 0.3147], ["O", 0.6916, 0.8271, 0.1114], ["Ti", 0.44, 0.9551, 0.3682], ["Al", 0.0652, 0.8444, 0.0207], ["N", 0.2889, 0.0163, 0.4318], ["O", 0.0793, 0.5508, 0.1942], ["O", 0.9949, 0.7062, 0.0339], ["O", 0.2979, 0.2535, 0.4329], ["O", 0.3513, 0.8768, 0.0424], ["Al", 0.3367, 0.4163, 0.934], ["O", 0.5497, 0.2283, 0.0511], ["Al", 0.1689, 0.9021, 0.459], ["Al", 0.361, 0.3904, 0.3875], ["O", 0.5681, 0.5042, 0.6719], ["Al", 0.6986, 0.1725, 0.0658], ["N", 0.9885, 0.0574, 0.8038], ["Al", 0.6101, 0.4012, 0.5573], ["O", 0.9342, 0.2973, 0.8351], ["O", 0.3503, 0.7689, 0.8133], ["O", 0.1594, 0.87, 0.9051], ["O", 0.1978, 0.4186, 0.0057], ["Ti", 0.9363, 0.9677, 0.5162], ["O", 0.2001, 0.7555, 0.4413], ["O", 0.0409, 0.2206, 0.0495], ["Ti", 0.0743, 0.3258, 0.9455], ["O", 0.3784, 0.8277, 0.2803], ["O", 0.9268, 0.3344, 0.5927], ["O", 0.9059, 0.5765, 0.6852], ["O", 0.6552, 0.0044, 0.6564], ["Ti", 0.9133, 0.4836, 0.5371], ["O", 0.1197, 0.6015, 0.8624], ["O", 0.44, 0.6507, 0.4287], ["Al", 0.0644, 0.2013, 0.1999], ["O", 0.3831, 0.1655, 0.6462], ["O", 0.5692, 0.1458, 0.803], ["Al", 0.9968, 0.938, 0.2316], ["O", 0.5259, 0.9132, 0.8466], ["O", 0.8128, 0.8664, 0.5711], ["O", 0.9587, 0.7977, 0.7778], ["Ti", 0.5347, 0.7591, 0.7986], ["O", 0.1499, 0.1701, 0.6263], ["O", 0.9043, 0.1184, 0.5844], ["Ti", 0.0848, 0.4727, 0.3336], ["O", 0.4426, 0.4494, 0.0464]]}, "structure_after_r2scan": {"lattice_angstrom": [[11.111, -0.137, -0.039], [-0.137, 11.579, -0.226], [-0.039, -0.226, 11.349]], "sites_fractional": [["Ti", 0.8344, 0.382, 0.9295], ["Al", 0.8733, 0.0012, 0.919], ["O", 0.9586, 0.0917, 0.2369], ["Ti", 0.4528, 0.5919, 0.5754], ["N", 0.6017, 0.8628, 0.3643], ["O", 0.717, 0.0828, 0.1933], ["Ti", 0.2799, 0.1488, 0.7783], ["Ti", 0.427, 0.6166, 0.0259], ["Ti", 0.7262, 0.5566, 0.7173], ["O", 0.5387, 0.0436, 0.4843], ["Al", 0.6727, 0.9487, 0.5006], ["O", 0.13, 0.872, 0.1623], ["O", 0.2489, 0.9898, 0.7545], ["O", 0.5425, 0.6785, 0.9409], ["O", 0.3806, 0.2875, 0.8585], ["O", 0.8935, 0.4954, 0.3622], ["O", 0.7798, 0.2996, 0.0466], ["O", 0.6416, 0.4122, 0.2221], ["O", 0.6619, 0.6277, 0.3458], ["Ti", 0.1055, 0.5775, 0.038], ["O", 0.364, 0.0829, 0.9126], ["O", 0.7355, 0.4706, 0.8508], ["O", 0.1459, 0.7143, 0.6827], ["Ti", 0.3293, 0.16, 0.2883], ["O", 0.7879, 0.0123, 0.4035], ["Ti", 0.0109, 0.1744, 0.7247], ["N", 0.8632, 0.8392, 0.2405], ["O", 0.9727, 0.4569, 0.9835], ["O", 0.7404, 0.4896, 0.5482], ["Ti", 0.0892, 0.9175, 0.7543], ["O", 0.796, 0.6024, 0.1426], ["Al", 0.5161, 0.3572, 0.1467], ["Ti", 0.56, 0.1378, 0.6286], ["Al", 0.4789, 0.1901, 0.9189], ["O", 0.7412, 0.0814, 0.9506], ["O", 0.3491, 0.547, 0.8688], ["Al", 0.1838, 0.6516, 0.5405], ["Ti", 0.7509, 0.5224, 0.2714], ["O", 0.0359, 0.9457, 0.3823], ["Al", 0.8107, 0.8166, 0.7172], ["Al", 0.8182, 0.2438, 0.5347], ["Ti", 0.7113, 0.9131, 0.2407], ["O", 0.2558, 0.6717, 0.0736], ["O", 0.406, 0.3109, 0.2494], ["O", 0.2031, 0.1355, 0.1996], ["O", 0.8136, 0.252, 0.3845], ["Al", 0.2801, 0.8102, 0.1572], ["O", 0.4832, 0.6491, 0.1706], ["N", 0.6595, 0.2572, 0.5876], ["Ti", 0.338, 0.9125, 0.8962], ["Al", 0.2598, 0.6393, 0.7814], ["O", 0.2459, 0.4833, 0.3623], ["O", 0.4934, 0.7276, 0.6452], ["O", 0.4475, 0.0599, 0.2517], ["Al", 0.2746, 0.1455, 0.5331], ["Al", 0.651, 0.0127, 0.8193], ["O", 0.9375, 0.9257, 0.0341], ["Al", 0.0199, 0.6602, 0.7591], ["Ti", 0.8326, 0.7502, 0.1067], ["N", 0.0704, 0.9305, 0.5935], ["Al", 0.8197, 0.1271, 0.3071], ["O", 0.4783, 0.4312, 0.4763], ["O", 0.0655, 0.3258, 0.2926], ["O", 0.0689, 0.549, 0.4961], ["N", 0.6989, 0.7063, 0.7509], ["O", 0.2969, 0.5762, 0.628], ["O", 0.7753, 0.9203, 0.8238], ["O", 0.1517, 0.2365, 0.8345], ["Ti", 0.5241, 0.7109, 0.3184], ["O", 0.6859, 0.8276, 0.1071], ["Ti", 0.4382, 0.9578, 0.3658], ["Al", 0.0655, 0.841, 0.0187], ["N", 0.2886, 0.0203, 0.4291], ["O", 0.0785, 0.5496, 0.1887], ["O", 0.9938, 0.7043, 0.0313], ["O", 0.299, 0.2529, 0.4317], ["O", 0.3553, 0.8845, 0.0458], ["Al", 0.3388, 0.4139, 0.9295], ["O", 0.5494, 0.2271, 0.0552], ["Al", 0.1689, 0.9056, 0.4586], ["Al", 0.3595, 0.3871, 0.3831], ["O", 0.5632, 0.5048, 0.6734], ["Al", 0.6997, 0.1711, 0.0695], ["N", 0.9927, 0.0443, 0.8106], ["Al", 0.6062, 0.4006, 0.5586], ["O", 0.9303, 0.2844, 0.8324], ["O", 0.355, 0.7633, 0.8224], ["O", 0.1621, 0.8676, 0.9056], ["O", 0.1975, 0.4205, 0.0011], ["Ti", 0.9341, 0.972, 0.5183], ["O", 0.202, 0.7629, 0.4485], ["O", 0.0332, 0.2252, 0.0553], ["Ti", 0.0717, 0.3221, 0.9498], ["O", 0.3768, 0.8255, 0.2806], ["O", 0.93, 0.3486, 0.5835], ["O", 0.9057, 0.5788, 0.6832], ["O", 0.6548, 0.0077, 0.6555], ["Ti", 0.9112, 0.4889, 0.5317], ["O", 0.1193, 0.5992, 0.859], ["O", 0.4347, 0.6503, 0.4305], ["Al", 0.0634, 0.2021, 0.2026], ["O", 0.3872, 0.1632, 0.6462], ["O", 0.5747, 0.1464, 0.8061], ["Al", 0.9983, 0.9393, 0.2315], ["O", 0.5261, 0.9136, 0.8473], ["O", 0.8099, 0.8695, 0.5699], ["O", 0.9563, 0.7968, 0.7789], ["Ti", 0.5372, 0.7586, 0.8034], ["O", 0.1574, 0.1644, 0.6345], ["O", 0.9041, 0.1239, 0.5909], ["Ti", 0.0856, 0.4753, 0.3288], ["O", 0.4456, 0.4481, 0.0447]]}, "run_times": ["r²SCAN and HSE06 on the channel's crystal in our DFT code (8 atoms): 8 s on 16 vCPUs (Intel Xeon).", "melt, quench and vibrations of the glass with PET-MAD, 6 runs (112 atoms): 2,227 to 2,305 s each on 4 vCPUs (AMD EPYC).", "r²SCAN relaxation of the glass in our DFT code, 6 runs (112 atoms): 220 to 938 s each on 16 vCPUs (AMD EPYC).", "levels of the glass in our DFT code, once with HSE06 and twice with dielectric-dependent PBE0, 6 runs (112 atoms): 280 to 652 s each on 16 vCPUs (AMD EPYC).", "melt and quench of the insulator on the channel with PET-MAD, 10 runs (286 atoms): 1,149 to 1,567 s each on 16 vCPUs (AMD EPYC).", "r²SCAN relaxation of the stack in our DFT code, 10 runs (382 atoms): 192 to 614 s each on 16 vCPUs (Intel Xeon)."]}